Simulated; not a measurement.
{"property": "segregation of a dopant, solute or vacancy to a planar fault", "host": "Pt", "host_structure": "fcc", "fault": "coherent twin boundary on (1 1 1)", "guest": "Mo on a site of Pt", "series": ["Guests on sites of Pt at the coherent twin boundary on (1 1 1) in fcc Pt"], "definition": "A segregation energy is that of the cell with the guest at a site, less that with it at the reference, 9.1 Å from the fault's middle. A negative one means that the fault binds the guest.", "method": "r²SCAN, with plane waves and PAW, in a fixed periodic cell of 192 sites, in which the faults lie 18 Å apart and the guest 9.7 Å from its images. The learned potential PET-MAD, which knows no charge, relaxed 15 starts, with the guest or its neighbours pushed off each site. r²SCAN relaxed every atom, from each ideal site, keeping each start's symmetry. The plane waves faded out smoothly about a cutoff of 570 eV, with Gaussian smearing of 0.2 eV, and energies are taken to zero width. It was relaxed on 4×4×1 k-points, and its energy is on 7×7×2. The DFT code's search for lower electronic states ran on each final structure, on the coarser mesh, and included magnetic ones. PBEsol and RPBE repeated the main sites as single points on r²SCAN's structures, at 330 and 330 eV. The structures were scaled by 0.994 for PBEsol and 1.013 for RPBE, which brings the pure host to that functional's own volume. There is no spin–orbit coupling, and no vibration or temperature. Neighbours are listed out to 3.40 Å, or to 1.22 times the nearest one's distance if that is more.", "known_errors": "No segregation energy has been checked directly. The changes that they imply in an intrinsic fault's energy missed their check against four measured alloys of Cu and Ag, with 5 to 10% of solute: all fell, as measured, but the median error was 75% (8 mJ/m²), and the three of Cu fell too far. Wider or longer cells, or denser k-meshes, moved the energies of ten substitutional solutes in nonmagnetic elemental metals by 0.005 eV (5%) on average, and at most by 0.02. Larger cells weren't tried in compounds. A search with three times the starts and no symmetry changed one of 13 cases drawn at random, none of them an interstitial, by over 0.01 eV. That was Ni in TiN, by 0.06, which can leave its site in several directions. A metal's expansion is an estimate, corrected by the finer mesh's stress and a guessed stiffness, and can differ by 0.05 Å from its relaxed structure's.", "doubts": ["Some of these results are doubtful; see the notes after them."], "segregation_energy_on_the_site_nearest_the_fault's_middle_eV": {"r2SCAN": -0.065, "PBEsol": -0.061, "RPBE": -0.055}, "agreement": "The methods agree on the sign. They span 0.01, or 17% of their mean size.", "sites": [{"height_ang": 0.0, "segregation_energy_eV": {"r2SCAN": -0.065, "PBEsol": -0.061, "RPBE": -0.055}, "r2SCAN": {"without_the_guest": {"stacking": "hexagonal", "neighbours_ang": "6 Pt at 2.787, 6 Pt at 2.808", "bader_charge_e": -0.01}, "neighbours_ang": "6 Pt at 2.739, 6 Pt at 2.752", "move_off_the_site_ang": 0.0, "bader_charge_e": 1.36, "segregation_on_the_coarser_mesh_eV": -0.063}}, {"height_ang": -2.3, "segregation_energy_eV": {"r2SCAN": -0.008, "PBEsol": -0.024, "RPBE": -0.014}, "r2SCAN": {"without_the_guest": {"stacking": "cubic", "neighbours_ang": "9 Pt at 2.786, 3 Pt at 2.808", "bader_charge_e": 0.0}, "neighbours_ang": "9 Pt at 2.744, 3 Pt at 2.749", "move_off_the_site_ang": 0.03, "bader_charge_e": 1.37, "segregation_on_the_coarser_mesh_eV": -0.003}}, {"height_ang": -4.57, "segregation_energy_eV": {"r2SCAN": -0.032}, "r2SCAN": {"without_the_guest": {"stacking": "cubic", "neighbours_ang": "12 Pt at 2.786", "bader_charge_e": 0.0}, "neighbours_ang": "3 Pt at 2.728, 9 Pt at 2.744", "move_off_the_site_ang": 0.01, "bader_charge_e": 1.37, "segregation_on_the_coarser_mesh_eV": -0.034}}, {"height_ang": -6.85, "segregation_energy_eV": {"r2SCAN": -0.024}, "r2SCAN": {"without_the_guest": {"stacking": "cubic", "neighbours_ang": "12 Pt at 2.787", "bader_charge_e": 0.0}, "neighbours_ang": "6 Pt at 2.733, 6 Pt at 2.746", "move_off_the_site_ang": 0.0, "bader_charge_e": 1.37, "segregation_on_the_coarser_mesh_eV": -0.019}}, {"height_ang": -9.12, "role": "the reference", "stands_at_eV": 0.0, "r2SCAN": {"without_the_guest": {"stacking": "cubic", "neighbours_ang": "12 Pt at 2.787", "bader_charge_e": 0.0}, "neighbours_ang": "6 Pt at 2.734, 6 Pt at 2.746", "move_off_the_site_ang": 0.0, "bader_charge_e": 1.37}}], "change_in_the_fault's_energy_for_each_percent_of_those_sites_mJ_per_m2": {"about": "It's an estimate for dilute guests spread at random, with no segregation. One part sums the energies on the 5 atomic planes of Pt nearest the fault, and is uncertain by about 2.9, from the reference alone. The other is from the fault's own stress, as each per cent changes the lattice by −0.008%, taken as alike along all axes.", "r2SCAN": -3.6, "its_parts": {"from_the_sites": -3.4, "from_the_lattice": -0.2}}, "relaxation_volume_at_the_reference_from_the_cell's_pressure_r2SCAN_ang3": -0.4, "clean_fault_r2SCAN": {"energy_mJ_per_m2": 163, "expansion_along_the_normal_ang": 0.04, "volume_for_each_site_ang3": 15.34}, "perfect_crystal_r2SCAN": {"space_group": "Fm-3m (225)", "unstrained_cell_to_which_the_indices_refer": {"a_ang": 3.942, "b_ang": 3.942, "c_ang": 3.942, "alpha": 90.0, "beta": 90.0, "gamma": 90.0}, "bulk_modulus_at_fixed_shape_and_sites_GPa": 271}, "structures_r2SCAN": {"about": "The atoms are those nearest the guest, in Å from it, with z along the fault's normal.", "cell_ang": [[8.361, -4.827, 0.0], [0.0, 9.655, 0.0], [0.0, 0.0, 36.49]], "at_a_height_of_0.0_ang": ["Mo 0.000 0.000 0.000", "Pt -1.369 0.790 -2.237", "Pt -1.369 0.790 2.237", "Pt 0.000 -1.580 -2.237", "Pt 0.000 -1.580 2.237", "Pt 1.369 0.790 -2.237", "Pt 1.369 0.790 2.237", "Pt 1.369 2.388 0.000", "Pt 2.752 -0.008 0.000", "Pt -1.383 -2.380 0.000", "Pt 1.383 -2.380 0.000", "Pt -2.752 -0.008 0.000", "Pt -1.369 2.388 0.000", "Pt -2.815 -1.625 -2.302", "Pt -2.815 -1.625 2.302", "Pt 2.815 -1.625 -2.302", "Pt 2.815 -1.625 2.302", "Pt 0.000 3.250 -2.302", "Pt 0.000 3.250 2.302", "Pt 4.171 2.408 0.000", "Pt 0.000 -4.816 0.000", "Pt -4.171 2.408 0.000", "Pt -1.396 -0.806 -4.540", "Pt -1.396 -0.806 4.540", "Pt 0.000 1.612 -4.540", "Pt 0.000 1.612 4.540", "Pt 1.396 -0.806 -4.540", "Pt 1.396 -0.806 4.540", "Pt 4.167 0.789 -2.299", "Pt 4.167 0.789 2.299"], "at_the_reference": ["Mo 0.000 0.000 0.000", "Pt 1.369 0.791 -2.231", "Pt -1.369 -0.791 2.231", "Pt 1.369 -0.791 2.231", "Pt 0.000 -1.581 -2.231", "Pt 0.000 1.581 2.231", "Pt -1.369 0.791 -2.231", "Pt 1.373 2.378 0.000", "Pt 2.746 0.000 0.000", "Pt -1.373 -2.378 0.000", "Pt 1.373 -2.378 0.000", "Pt -2.746 0.000 0.000", "Pt -1.373 2.378 0.000", "Pt 2.816 1.626 2.281", "Pt -2.816 -1.626 -2.281", "Pt 0.000 -3.252 2.281", "Pt 2.816 -1.626 -2.281", "Pt -2.816 1.626 2.281", "Pt 0.000 3.252 -2.281", "Pt 1.397 0.806 4.525", "Pt -1.397 -0.806 -4.525", "Pt 0.000 -1.613 4.525", "Pt 1.397 -0.806 -4.525", "Pt -1.397 0.806 4.525", "Pt 0.000 1.613 -4.525", "Pt -4.164 -0.787 2.270", "Pt 2.764 3.213 -2.270", "Pt -2.764 -3.213 2.270", "Pt 4.164 0.787 -2.270", "Pt -1.400 -4.000 -2.270"]}, "notes_on_the_results": {"doubts": ["The two farthest sites differ by 0.024 eV, or 37% of the largest energy near the fault, so the reference is that uncertain."]}, "run_times": ["r²SCAN relaxation of the perfect crystal, in the DFT code (1 atoms): 16 s on 8 vCPUs (AMD EPYC).", "r²SCAN relaxation of a fault, with single points of it and of the perfect crystal, in the DFT code, in which at least one calculation stopped for want of memory (16 atoms): 1,510 s on 16 vCPUs (Intel Xeon).", "a search of a guest's sites and forms on the learned potential PET-MAD (192 atoms): 67 s on 16 vCPUs (Intel Xeon).", "r²SCAN runs of the wide cell without a guest, in the DFT code (192 atoms): 127 s on 16 vCPUs (AMD EPYC).", "r²SCAN runs of the wide cell without a guest, in the DFT code (192 atoms): 38 s on one H100.", "r²SCAN relaxation and single point of a guest at one site, in the DFT code, 5 runs (192 atoms): 89 to 115 s each on one H100.", "PBEsol search for the perfect crystal's volume, in the DFT code (1 atoms): 5 s on 8 vCPUs (AMD EPYC).", "PBEsol single points on r²SCAN's structures, in the DFT code, 3 runs (192 atoms): 934 to 2,191 s each on 16 vCPUs (Intel Xeon).", "RPBE search for the perfect crystal's volume, in the DFT code (1 atoms): 5 s on 8 vCPUs (AMD EPYC).", "RPBE single points on r²SCAN's structures, in the DFT code, 3 runs (192 atoms): 689 to 2,107 s each on 16 vCPUs (AMD EPYC, Intel Xeon, Intel Xeon Platinum 8259CL)."]}